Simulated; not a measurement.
{"formula": "Sn7Cl2F12", "space_group": "P-6", "property": "Mössbauer parameters", "of": {"nucleus": "119Sn"}, "method": {"name": "r²SCAN", "program": "dft", "known_error": "In our tests its isomer shifts missed 27 measured ones by 0.12 mm/s on average, and its splittings were typically a quarter off, and too large for tin(II)."}, "notes": ["The parameters are for atoms at rest. Velocities are for the γ ray of 23.87 keV. The splitting has the sign of eQVzz, for the excited level's tabulated quadrupole moment Q of −132 mb (Stone, IAEA, INDC(NDS)-0833, 2021). A site's number counts its element's sites in the structure's order.", "The isomer shift is against CaSnO₃ or SnO₂, from the density at the nucleus by a straight line that is fitted to the measured shifts of 27 sites. How well it ranks similar crystals hasn't been tested.", "Spin–orbit coupling is left out, which can move the gradients at and beside Sn. In our tests it moved some heavy elements' by next to nothing, and Bi's in Bi₂Se₃ by over half.", "The remaining notes are on the crystal's structure and ground state.", "The gap of a halide in r²SCAN is typically 25 to 35% too narrow, by our tests."], "values": {"sites": {"Sn1": {"isomer_shift_mm_per_s": 4.69, "quadrupole_splitting_mm_per_s": 0.25, "Vzz_1e21_V_per_m2": -2.96, "asymmetry": 0, "Vzz_axis": "along c"}, "Sn2": {"isomer_shift_mm_per_s": 3.85, "quadrupole_splitting_mm_per_s": 1.67, "Vzz_1e21_V_per_m2": -20.1, "asymmetry": 0.09, "Vzz_axis": "at right angles to c"}, "Sn3": {"isomer_shift_mm_per_s": 4.34, "quadrupole_splitting_mm_per_s": 0.88, "Vzz_1e21_V_per_m2": -10.6, "asymmetry": 0.09, "Vzz_axis": "at right angles to c"}}, "mean_isomer_shift_mm_per_s": 4.18}, "structure": {"cell": {"a": 10.297, "c": 4.003}, "sites": [["Sn", "1a", 0, 0, 0], ["Sn", "3j", 0.4228, 0.1018, 0], ["Sn", "3k", 0.1316, 0.7404, 0.5], ["Cl", "1c", "1/3", "2/3", 0], ["Cl", "1f", "2/3", "1/3", 0.5], ["F", "3j", 0.1176, 0.2906, 0], ["F", "3j", 0.453, 0.4234, 0], ["F", "3k", 0.0265, 0.3905, 0.5], ["F", "3k", 0.1727, 0.1462, 0.5]], "relaxed_in": "r²SCAN", "starting_structure": "a guess, made by putting other elements into another crystal's structure, and relaxing or resizing it with learned potentials"}, "ground_state": {"method": "r²SCAN", "program": "dft", "energy_above_hull_meV_per_atom": 68, "magnetic_order": "none"}, "notes_on_the_results": {"notes": ["By Löwdin's projections, Sn1's valence shell holds 1.92 s and 0.91 p electrons, of which the p orbital along the axis of Vzz holds 0.32 electrons, and the two across it 0.30 each on average; Sn2's valence shell holds 1.82 s and 1.12 p electrons, of which the p orbital along the axis of Vzz holds 0.44 electrons, and the two across it 0.34 each on average; Sn3's valence shell holds 1.89 s and 1.02 p electrons, of which the p orbital along the axis of Vzz holds 0.39 electrons, and the two across it 0.31 each on average. These counts move charge from anions to cations, so they compare only between sites with like neighbours, and to about 0.03 electron. In our tests an imbalance of under 0.2 electron followed the gradient poorly. In a few test crystals an s electron was worth about +3.6 mm/s of shift, and a p electron −0.4."]}, "run_times": {"this_property": ["r²SCAN single point with electric field gradients (21 atoms, 144 k-points): 41 s on 4 vCPUs (Intel Xeon).", "r²SCAN single point (21 atoms, 144 k-points): 61 s on 4 vCPUs (Intel Xeon).", "Together these used 6.8 vCPU-minutes."]}}